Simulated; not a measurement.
{"formula": "Co3Al2Si3O12", "space_group": "Ia-3d", "property": "orbital make-up of the electronic states", "method": {"name": "r²SCAN+U (U = 2.3 eV on Co), with Löwdin's projections of the states", "program": "our DFT code", "known_error": "In our tests on eleven compounds of Cr to Ni, VASP's U, which acts on other orbitals than our DFT code's, gave the d states 1 to 9 points more of the valence edge, in one made the lowest empty state another band's, and moved the d states' centre up by up to 0.4 eV and the anion's p down by up to 0.6 in the five where those were compared, while another choice of orbitals often changes a share by 10 to 60% of itself."}, "notes": ["Our DFT code projects the states on free atoms' orbitals, made orthogonal by Löwdin's method, and our own script averages over energy, so counts and shares are approximate.", "A shell's centre is the mean energy of the middle 80% of its filled states, over all its element's atoms, and its marks are the means around their 10% and 90% points. Its count includes its share of the bonds, so a formally empty shell has one too.", "What a shell has below the lowest energy that is counted, as in the 2s bands of N, O and F, is left out, so its count can be short.", "Energies are from the valence-band top, and states are counted down to −12 eV. A shell may have gaps between its marks, so its centre is a mean and needn't be a level. Weight in a distant band can pull a mark far out, and the centre too.", "The U lowers the filled states of the shell that it acts on and raises the empty ones, so these figures depend on its size.", "The shares of the highest filled and the lowest empty state are means over any states that are degenerate with them. Those within 0.3 eV can differ, since a flatter band nearby can outweigh that state.", "The rest of the states lies in shells that aren't named, such as most elements' outer s, or in no orbital, as between the atoms. Most metals' empty p shells aren't projected on, so their neighbours' counts and shares take in part of that weight.", "The remaining notes are on the crystal's structure and ground state.", "In our tests on oxides, the gap in r²SCAN with a U missed measured ones by 0.5 eV on average, and was about as often too wide as too narrow.", "r²SCAN+U can choose the wrong magnetic order, or give one to a crystal that really has none."], "caution": "The crystal's structure or ground state is in some doubt; see the notes after the results.", "values": {"filled_shells": {"Co 3d": {"electrons_per_atom": 7.2, "centre_eV": -2.82, "lower_mark_eV": -5.3, "upper_mark_eV": -0.8}, "Al 3p": {"electrons_per_atom": 0.7, "centre_eV": -5.54, "lower_mark_eV": -7.6, "upper_mark_eV": -3.1}, "Si 3p": {"electrons_per_atom": 0.9, "centre_eV": -5.36, "lower_mark_eV": -6.9, "upper_mark_eV": -2.9}, "O 2p": {"electrons_per_atom": 5.2, "centre_eV": -3.73, "lower_mark_eV": -6.8, "upper_mark_eV": -1.3}}, "shares_within_0.3_eV_of_the_valence_band_top_percent": {"O 2p": 49, "Co 3d": 49, "Si 3p": 1, "the rest": 1}, "shares_within_0.3_eV_of_the_conduction_band_bottom_percent": {"Co 3d": 90, "O 2p": 6, "Si 3p": 1, "the rest": 2}, "shares_of_the_highest_filled_state_percent": {"O 2p": 56, "Co 3d": 43, "Si 3p": 1, "the rest": 1}, "shares_of_the_lowest_empty_state_percent": {"Co 3d": 92, "O 2p": 4, "Si 3p": 1, "the rest": 3}}, "structure": {"cell": {"a": 11.456}, "sites": [["Co", "24c", 0.125, 0, 0.25], ["Al", "16a", 0, 0, 0], ["Si", "24d", 0.375, 0, 0.25], ["O", "96h", 0.0339, 0.0514, 0.6528]], "relaxed_in": "r²SCAN+U (U = 2.3 eV on Co)", "starting_structure": "a measured one from the Crystallography Open Database"}, "ground_state": {"method": "r²SCAN+U", "program": "our DFT code", "energy_above_hull_meV_per_atom": 13, "magnetic_order": "antiferromagnetic"}, "notes_on_the_results": {"notes": ["The remaining notes are on the crystal's structure and ground state.", "The electrons with a U may settle in several states, and this is the lowest that a search found in this cell."]}, "run_times": {"this_property": ["Our DFT code, r²SCAN+U single point with density of states (80 atoms, 3×3×3 k-mesh, 7×7×7 k-mesh for the density of states, spin-polarised): 7.3 min on 16 vCPUs (AMD EPYC)."]}}